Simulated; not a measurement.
{"formula": "CdAt2", "space_group": "R-3m", "property": "spin–orbit splittings at the band edges", "method": {"name": "r²SCAN with spin–orbit coupling", "program": "dft", "known_error": "In our tests on 11 semiconductors with no atom heavier than tellurium, r²SCAN's split-off energies were typically 5% under the measured ones (in Carrier and Wei, arXiv:cond-mat/0403409), while its gaps are usually too narrow, and its spin splittings have had only one test against measurement (Sakano et al., arXiv:1205.3005)."}, "notes": ["The bands, and so the gap, were made self-consistent with spin–orbit coupling, with no atom moved.", "The crystal has an inversion, which with time reversal keeps every level twofold, so no band's spins are split.", "Coordinates of k are in the reciprocal axes of the conventional cell.", "The remaining notes are on the crystal's structure and ground state.", "Nearly all the compounds of At from which the hull is built are copies of like elements' compounds, so a missing competing phase is likelier than usual.", "Spin–orbit coupling, left out unless a result names it, is strong in At. In our r²SCAN tests it raised four astatides' formation energies by 0.2 eV per At atom, lowered KAtF₄'s by as much, and narrowed the astatides' gaps by up to 0.9 eV.", "The gap in r²SCAN+rVV10 is typically 20 to 30% too narrow, by our tests.", "With spin–orbit coupling a gap in r²SCAN+rVV10 is usually too narrow, so it needn't be nearer the real one than the gap without."], "structure": {"cell": {"a": 4.351, "c": 21.255}, "sites": [["Cd", "3a", 0, 0, 0], ["At", "6c", 0, 0, 0.2492]], "relaxed_in": "r²SCAN+rVV10", "starting_structure": "a guess, made by putting other elements into another crystal's structure, with its cell estimated from like compounds, by learned potentials and a fit to DFT's volumes"}, "values": {"r²SCAN_gap_without_the_coupling_eV": 1.85, "r²SCAN_gap_with_the_coupling_eV": 1.06, "valence_top_at": "zone-boundary point k = (0, 0, 1.5)", "conduction_bottom_at": "Γ", "valence_spin_splitting_meV": 0, "valence_spin_splitting_coefficient_α_eV_Å": 0, "conduction_spin_splitting_meV": 0, "conduction_spin_splitting_coefficient_α_eV_Å": 0}, "ground_state": {"method": "r²SCAN+rVV10", "program": "dft", "energy_above_hull_meV_per_atom": 0, "magnetic_order": "none"}, "notes_on_the_results": {"notes": ["Without the coupling, neither edge is a threefold level that lies clear of the other bands, so no split-off energy is given."]}, "run_times": {"this_property": ["r²SCAN single point, 2 runs (3 atoms): 4 s (108 k-points) and 7 s (392 k-points) on 4 vCPUs.", "r²SCAN single point with band energies, 3 runs (3 atoms, 108 k-points): from 5 s (bands at 34 k-points) to 7 s (bands at 69 k-points) on 4 vCPUs (Intel Xeon), summing to 17 s.", "r²SCAN+SOC single point with band energies (3 atoms, 108 k-points, with a search for the band edges over many further k-points): 17 s on 16 vCPUs (AMD EPYC).", "Together these used 6.4 vCPU-minutes."]}}